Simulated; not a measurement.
{"formula": "ZnSc3N2", "space_group": "P6_3/mmc", "property": "relaxed structure and formation energy", "method": {"name": "r²SCAN", "program": "dft", "known_error": "On compounds other than oxides and halides in our tests, it missed measured formation enthalpies by 0.06 eV per atom and volumes by 1.6% on average. Its competing phases and elements may have used one too. Put on one zero, their energies agreed within 0.13 meV per atom in nine of ten, but about one magnetic run in fifty ended in another state."}, "notes": ["A learned potential took the relaxation's first steps, and DFT finished it. No distortion of lower symmetry was looked for, except any that an order of spins or orbitals brings, so the crystal may be unstable against one.", "The hull is built from a list of measured and predicted phases of these elements, in the same method. Most of those were relaxed by a learned potential and then loosely by DFT, which in a few left the potential's cell as it was.", "In our tests the cohesive energies of 22 transition metals missed by 0.4 eV per atom on average, and a compound carries its elements' errors in proportion.", "The states at the Fermi level are averaged over about 0.1 eV.", "A label such as Sc1 counts that element's sites, in the structure's order.", "Our list of phases has no other structure of this formula, so none was compared."], "caution": "Some of these results are doubtful; see the notes after them.", "structure": {"cell": {"a": 3.192, "c": 19.443}, "sites": [["Zn", "2b", 0, 0, 0.25], ["Sc", "2a", 0, 0, 0], ["Sc", "4f", "1/3", "2/3", 0.1299], ["N", "4f", "1/3", "2/3", 0.5684]], "relaxed_in": "r²SCAN", "before_relaxation": {"source": "a calculated one from the Open Quantum Materials Database", "space_group": "P6_3/mmc", "cell": {"a": 3.192, "c": 19.467}, "sites": [["Zn", "2b", 0, 0, 0.25], ["Sc", "2a", 0, 0, 0], ["Sc", "4f", "1/3", "2/3", 0.1298], ["N", "4f", "1/3", "2/3", 0.5688]]}}, "values": {"formation_energy_eV_per_atom": -1.492, "energy_above_hull_meV_per_atom": 97, "cohesive_energy_eV_per_atom": 5.35, "band_gap_eV": 0.0, "states_at_fermi_level_per_eV_per_atom": 0.5, "unenhanced_sommerfeld_coefficient_mJ_per_K2_per_mol_of_atoms": 1.18, "density_g_per_cm3": 4.42, "volume_Å3_per_atom": 14.3, "magnetic_order": "ferromagnetic", "kind_of_order_is_decided_in_this_method": false, "net_moment_μB_per_formula_unit": 0.18, "dimensions_of_bonding": 3, "is_polar": false, "nearest_neighbours_Å": {"Sc–N": 2.2, "Zn–Sc": 2.98}, "neighbours": {"Zn": "6 Sc at 2.98 Å and 6 Zn at 3.19 Å [anticuboctahedron]", "Sc1": "6 N at 2.27 Å and 12 Sc (6 at 3.13 and 6 at 3.19 Å) [ScN₆ octahedron]", "Sc2": "3 N at 2.20 Å, 3 Zn at 2.98 Å and 9 Sc (3 at 3.13 and 6 at 3.19 Å)", "N": "6 Sc (3 at 2.20 and 3 at 2.27 Å) [NSc₆ octahedron]"}, "lowest_mixture_of_other_formulas": [{"formula": "ScN", "space_group": "Fm-3m", "share_of_atoms": 0.667, "formation_energy_eV_per_atom": -2.18, "structure_is_from": "the Materials Project"}, {"formula": "ScZn", "space_group": "Pm-3m", "share_of_atoms": 0.333, "formation_energy_eV_per_atom": -0.407, "structure_is_from": "the Materials Project"}], "energy_above_that_mixture_meV_per_atom": 97}, "notes_on_the_results": {"notes": ["Its moments are too faint for the states to be ranked, so the kind of order isn't decided.", "The formation energy is relative to hcp Zn, hcp Sc (ferromagnetic in r²SCAN, unlike the real metal; the moments lower it by about 40 meV per atom) and N₂ molecules.", "DFT often gives a metal weak moments that the real one lacks, so this one's may not be real."]}, "run_times": {"relaxation_and_ground_state": ["The learned potential PET-MAD, first guess at the structure, which DFT may not use (12 atoms): 11 s on 4 vCPUs (Intel Xeon).", "r²SCAN single point, 11 runs: from 6 s (12 atoms, 242 k-points, light settings) to 9.5 min (24 atoms, 144 k-points, spin-polarised, light settings) on 4 vCPUs, summing to 15 min.", "r²SCAN relaxation (12 atoms, 288 k-points, spin-polarised, 5 steps): 62 s on 4 vCPUs (Intel Xeon Platinum 8259CL).", "r²SCAN single point with band energies (12 atoms, 768 k-points, bands at 153 k-points, spin-polarised): 59 s on 4 vCPUs (Intel Xeon 6975P-C).", "Together these used 67 vCPU-minutes."]}}